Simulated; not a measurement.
{"formula": "C32H22F10N2O6", "space_group": "P-1", "property": "point defect", "of": {"defect": "C vacancy", "site": ["C", "2i", 0.3547, 0.7216, 0.8796]}, "method": {"name": "r²SCAN+rVV10 supercell at one k-point, searched from several starting structures in PBEsol, corrected for its size, and set against HSE06's band edges", "program": "VASP 6.6.1, with our DFT code for the band edges and the permittivity, and pydefect 0.10.1 for the correction"}, "notes": ["Only the nearest neighbours are listed, so longer bonds may be left out.", "The remaining notes are on the crystal's structure and ground state.", "In a crystal of molecules, the gap in r²SCAN+rVV10 was typically 35 to 45% narrower than by G₀W₀ in our tests."], "caution": "Some of these results are doubtful; see the notes after them.", "structure": {"cell": {"a": 6.754, "b": 8.223, "c": 13.273, "alpha": 91.39, "beta": 106.18, "gamma": 90.93}, "sites": [["C", "2i", 0.0173, 0.0225, 0.058], ["C", "2i", 0.1556, 0.247, 0.1858], ["C", "2i", 0.1639, 0.1621, 0.2767], ["C", "2i", 0.2057, 0.4133, 0.1925], ["C", "2i", 0.2201, 0.2439, 0.374], ["C", "2i", 0.2364, 0.1508, 0.4716], ["C", "2i", 0.2378, 0.4296, 0.8673], ["C", "2i", 0.2594, 0.4963, 0.2893], ["C", "2i", 0.2653, 0.4104, 0.3795], ["C", "2i", 0.2574, 0.5908, 0.71], ["C", "2i", 0.2859, 0.5798, 0.8182], ["C", "2i", 0.3129, 0.6747, 0.296], ["C", "2i", 0.2942, 0.7344, 0.6652], ["C", "2i", 0.3547, 0.7216, 0.8796], ["C", "2i", 0.3646, 0.8714, 0.7282], ["C", "2i", 0.3961, 0.8647, 0.8357], ["H", "2i", 0.1226, 0.2407, 0.0254], ["H", "2i", 0.1276, 0.0334, 0.272], ["H", "2i", 0.1474, 0.0365, 0.4544], ["H", "2i", 0.184, 0.2215, 0.5295], ["H", "2i", 0.1988, 0.4778, 0.1215], ["H", "2i", 0.1786, 0.207, 0.8428], ["H", "2i", 0.2481, 0.7323, 0.2212], ["H", "2i", 0.2567, 0.7367, 0.356], ["H", "2i", 0.3041, 0.4747, 0.4552], ["H", "2i", 0.3969, 0.1208, 0.5085], ["H", "2i", 0.48, 0.6947, 0.317], ["O", "2i", 0.0287, 0.0744, 0.8822], ["O", "2i", 0.207, 0.4294, 0.9535], ["O", "2i", 0.2301, 0.2968, 0.808], ["N", "2i", 0.1005, 0.1719, 0.085], ["F", "2i", 0.1888, 0.4654, 0.6436], ["F", "2i", 0.2607, 0.7415, 0.5616], ["F", "2i", 0.3851, 0.7245, 0.9829], ["F", "2i", 0.4016, 0.0092, 0.6864], ["F", "2i", 0.4688, 0.9965, 0.8954]], "relaxed_in": "r²SCAN+rVV10", "starting_structure": "a measured one from the Crystallography Open Database"}, "values": {"stable_charges": null, "transition_levels": null, "formation_energy_with_fermi_level_at_valence_band_top_eV": null, "formation_energy_with_fermi_level_in_mid_gap_eV": null}, "ground_state": {"method": "r²SCAN+rVV10", "program": "our DFT code", "energy_above_hull_meV_per_atom": 299, "magnetic_order": "none"}, "notes_on_the_results": {"notes": ["Charges from +2 to −2 were calculated, in a supercell of 144 atoms whose images lie 10.6 Å apart. There, at one mean-value k-point, away from Γ, VASP relaxed 16 defect structures with PBEsol, and then, with r²SCAN+rVV10, the best at each charge that the defect held. A relaxation stops, often at its first step in the second functional, once it is predicted to gain under 4 meV more in the first or 8 meV in the second, and that gain is counted. One that runs out of steps may have up to 50 meV left. The size correction (after Kumagai and Oba) uses a static permittivity of 2.4 to 3.6 by axis. Of two sites it is on the one that is lowest at a charge of 0, by 0.30 eV in PBEsol. Its other charges were started only there, and on another site its levels may differ. Of the 16 sites that C has, only three were calculated.", "The band edges are HSE06's, by our DFT code, 3.5 eV apart. Aligned by the mean electrostatic potential, HSE06's valence-band top lies 0.36 eV below r²SCAN+rVV10's, and its conduction-band bottom 0.38 eV above r²SCAN+rVV10's, whose gap is 2.79 eV with the supercell's settings. Unless it is said below, a deep level stays put while those edges move, so its depth changes by that edge's shift.", "The defect's levels aren't settled, since at a charge of +2 and −2 a run didn't finish or didn't settle.", "The study goes on without counting those runs of the defect, so none of the numbers below is settled. That leaves no calculated state at a charge of +2, though one there may be stable. It may lie far lower, so any formation energy below may be far too high, and any charge beyond those that were calculated is a guess. As the Fermi level rises through the gap, the defect's charge goes from 0 to −1, then −2. (0/−1) lies 3.38 eV above the valence-band top and 0.16 eV below the conduction-band bottom. (−1/−2) lies 3.41 eV above the valence-band top and 0.12 eV below the conduction-band bottom.", "At a charge of 0, one F atom nearby moves 2.5 Å, into the empty site, and then has 1 C at 1.36 Å, while one other F atom moves 1.8 Å, and 3 atoms have between them formed 1 C–F bond of 1.36 Å and 1 C–C bond of 1.51 Å. At a charge of −1, with one unpaired electron and 63% of the atoms' spin on two C, one F atom nearby moves 2.5 Å, into the empty site, and then has 1 C at 1.42 Å, while one other F atom moves 1.9 Å, and 3 atoms have between them formed 1 C–F bond of 1.41 Å and 1 C–C bond of 1.48 Å. At a charge of −2, one F atom nearby moves 2.6 Å, into the empty site, and then has 1 C at 1.35 Å, while 2 other F atoms move 2.0 to 2.5 Å, and 4 atoms have between them formed 1 F–H bond of 1.12 Å and 1 C–C bond of 1.43 Å.", "Formation energy, not settled: 0.65 eV with the Fermi level in mid-gap (0.65 eV at the valence-band top and 0.37 eV at the conduction-band bottom), with a chemical potential, counted from the element at 0 K, of 0.00 eV for C, in equilibrium with elemental C, solid CO₂ from the Materials Project, solid NH₄(HF)₃F from the Materials Project, solid NH₄HF₂ from the Materials Project and solid (H₃O)F from the Materials Project. By these energies the crystal can't form from F₂, H₂, N₂ and O₂ at 1000 K and 1 bar (−1.09 eV for F, −0.71 eV for H, −1.03 eV for N and −1.10 eV for O), so, of the growths that its competing phases allow, the one that needs the least of those gases is taken, whether or not it is the best. These energies put the crystal 299 meV per atom above its competing phases of other formulas, so it is taken as level with them, which narrows the chemical potentials' range or fixes them.", "At a charge of −1 the defect can capture a hole from the valence-band top, which frees 3.38 eV. Its luminescence isn't settled, since its levels aren't, so these numbers are only for information. The atoms then move, by 2.4 amu^½ Å in mass-weighted distance, and give 0.72 eV to phonons, so the emission peaks at 2.66 eV. Of that relaxation, 0.09 eV is the correction for the cell's size, mostly for the ions' polarisation beyond it. The motion and its forces are only those within the cell. By the forces that set off that motion, the phonons' mean energy is 138 meV, and so the Huang–Rhys factor is 5.2. That makes the band 0.74 eV wide at half its height in the cold, and 0.75 eV at 300 K. The two states' parabolas cross 2.5 eV up, which is the classical barrier to capture without light. Any error in HSE06's gap passes into these energies.", "At a charge of +2 and −2 at least one starting structure didn't settle, or rearranged the whole cell, and is left out. It didn't settle on every site, so a lower one may have been missed. That near the conduction-band bottom, and at so high a charge, (−1/−2) may not lie in the gap at all, given the error of the correction for the cell's size. (0/−1) lies inside r²SCAN+rVV10's own conduction band, and is in the gap only if it really stays put while that edge moves to HSE06's.", "The remaining notes are on the crystal's structure and ground state.", "Its volume ends 6% smaller than in the measured structure from which it began. The calculation leaves out thermal and zero-point expansion."], "on_the_method": {"known_error": "This sort of defect wasn't checked systematically, but donors' levels deeper than 0.1 eV were 0.4 eV from measured ones on average, and anion vacancies' 0.6 eV; formation energies were 0.5 eV off for Schottky and Frenkel pairs, nearly all in halides, and a like calculation of neutral oxygen vacancies was 0.8 eV off."}}, "run_times": {"this_property": ["Our DFT code, r²SCAN single point, 2 runs (72 atoms): 9 s (18 k-points) and 39 s (72 k-points) on 16 vCPUs (Intel Xeon).", "Our DFT code, r²SCAN single point with band energies, 4 runs (72 atoms): from 25 s (18 k-points, bands at 45 k-points) to 77 s (18 k-points, bands at 95 k-points) on 16 vCPUs (Intel Xeon), summing to 3.1 min.", "Our DFT code, HSE06 single point with band energies (72 atoms, 12 k-points, bands at 2 k-points): 4.4 min on 32 vCPUs (Intel Xeon).", "Our DFT code, r²SCAN DFPT Γ-point phonons, permittivity and Born charges with their ground state (72 atoms, 24 k-points, further k-points of its own for the field's response): 5.8 min on 16 vCPUs (Intel Xeon).", "pydefect, finite-size charge corrections, 17 runs: 2 to 4 s each on 4 vCPUs (AMD EPYC), summing to 36 s.", "Its runs, timed or not, include those on the perfect crystal, and any on an element, but not those behind its hull of competing phases."]}}